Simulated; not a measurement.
{"formula": "MgUF6", "space_group": "Fm-3m", "property": "magnetic ground state among collinear orders", "method": {"name": "r²SCAN+U (U = 1 eV on uranium)", "program": "our DFT code", "known_error": "On oxides and halides of Ce and uranium we have tested it on only two measured magnets, which are too few to give its error."}, "notes": ["The moments are spins alone, and a site's is that within a sphere whose radius is about 0.4 of its atom's shortest bond.", "The values with spin–orbit coupling rest on a further run, with no atom moved and the spins started along c. All the others leave it out. A small change in an actinide's spin doesn't show that the coupling matters little.", "The moments on uranium are the spins alone, without the orbital moment, which opposes the spin and is usually as large or larger. The real moments on uranium, and their order, may be quite different, or they may vanish.", "In our tests on UO₂, CeO₂ and CeF₃, the gap in r²SCAN+U was about 1 to 3 eV too narrow (against the measured gaps in Chen and Kaltsoyannis, J. Phys. Chem. C 126, 11426, 2022; Lukens et al., Chemical Science, 2023; and Itoh et al., Journal of Luminescence, 2009).", "With spin–orbit coupling a gap in r²SCAN+U is usually too narrow, so it needn't be nearer the real one than the gap without."], "caution": "Some of these results are doubtful; see the notes after them.", "structure": {"cell": {"a": 8.339}, "sites": [["Mg", "4a", 0, 0, 0], ["U", "4b", 0.5, 0.5, 0.5], ["F", "24e", 0.2377, 0, 0]], "relaxed_in": "r²SCAN+U (U = 1 eV on uranium)", "starting_structure": "a calculated one from the Alexandria database"}, "values": {"magnetic_order": "ferromagnetic", "kind_of_order_is_decided_in_this_method": false, "net_moment_μB_per_formula_unit": 2.0, "magnetisation_T": 0.16, "site_moments_μB": {"U": 1.67}, "with_spin_orbit": {"sizes_of_spin_moments_μB": {"U": 1.57}, "net_spin_moment_μB_per_formula_unit": 1.9}, "without_it_on_the_same_k_points": {"sizes_of_spin_moments_μB": {"U": 1.67}, "net_spin_moment_μB_per_formula_unit": 2.0}, "list_of_orders": [{"order": "spins opposed in 2/3 of the U–U pairs at 5.85 Å and 1/3 at 5.94 Å", "energy_meV_per_magnetic_atom": -0.1}, {"order": "spins opposed in none of the U–U pairs at 5.85 Å and all at 5.94 Å", "energy_meV_per_magnetic_atom": -0.1}, {"order": "parallel spins", "energy_meV_per_magnetic_atom": 0}, {"order": "spins opposed in 2/3 of the U–U pairs at 5.85 Å and 2/3 at 5.94 Å", "energy_meV_per_magnetic_atom": 0.1}]}, "ground_state": {"method": "r²SCAN+U", "program": "our DFT code", "energy_above_hull_meV_per_atom": 53}, "repeats": [{"of": "relaxation and ground state", "report": ["VASP relaxed MgUF₆ again in r²SCAN+U, from our DFT code's structure and magnetic order, with VASP's own PAW files. Our DFT code's values are in brackets.", "It has space group Fm-3m, with a = 8.333 Å (8.339 Å), and no atom shifted by more than 0.005 Å within the cell.", "Formation energy: −3.888 eV per atom (−3.895).", "Volume: 18.08 Å³ per atom (18.12).", "Gap: 2.18 eV (2.15).", "Net moment: 2.00 μB per formula unit (2.00).", "Largest site moment: 1.71 μB (1.67).", "VASP's U acts within its atomic spheres, on other orbitals than our DFT code's, so the codes differ more than they would without a U. VASP's fitted energies for U and F were matched to our DFT code's results, so the formation energies agree partly by construction.", "The repeat ended in the magnetic order that it was started in.", "VASP can't search for the lowest filling of the f orbitals, so it was started from the one that our DFT code found, and kept that. Started from free atoms instead, it finds the same filling."], "run_times": {"this_calculation": ["The learned potential PET-OMat, finite-difference Hessian to precondition DFT's relaxation (8 atoms): 9 s on 4 vCPUs (AMD EPYC).", "VASP, r²SCAN+U relaxation (8 atoms, 400 k-points, spin-polarised, 3 steps): 11 min on 16 vCPUs (AMD EPYC).", "VASP, r²SCAN+U single point (8 atoms, 400 k-points, spin-polarised): 3.7 min on 16 vCPUs (AMD EPYC).", "VASP, r²SCAN+U single point with band energies (8 atoms, 400 k-points, bands at 102 k-points, spin-polarised): 5.7 min on 16 vCPUs (AMD EPYC).", "Together these used 5.5 vCPU-hours."]}}], "notes_on_the_results": {"notes": ["By their coarse meshes of k-points, the list's energies can be several meV off.", "The lowest orders that were compared lie within 1 meV per magnetic atom of each other, so in this method the crystal would order only below about 10 K, if at all, unless other pairs of spins couple more strongly.", "The magnetic order is undecided, since the lowest states are too close to rank with confidence. One of them has opposed spins and no net moment, and the values are for another.", "This is the lowest state found from five collinear starts. The list's distances and energies, per U, are from rougher runs with fewer k-points, on the structure relaxed from parallel spins. With the full k-points, and relaxed only where that promised a gain, the best other state lies within 0.1 meV per U of it. The gap depends on the order: in r²SCAN+U and on the same k-points, another state, with opposed spins and no net moment, has a gap that is 0.05 eV wider. The list leaves out the state without moments, which lies at +973.", "An order of the f orbitals strains the crystal by up to 1.6% and shifts atoms by up to 0.02 Å, which is averaged out in the structure that is given.", "The electrons with a U may settle in several states, and this is the lowest that a search found in this cell. The orbitals with a U have less symmetry than the starting structure, and the atoms were free to follow. An order of f orbitals can distort a crystal far more here than it really does. A run that starts from free atoms' orbitals, with high parallel spins, ends instead in a metal. That lies 115 meV per atom above the lowest state that a search of the orbitals finds, with both on a starting guess that a learned potential had relaxed and DFT hadn't."]}}